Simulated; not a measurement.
{"formula": "InSn3Bi", "space_group": "Pnma", "property": "electric field gradients and quadrupole couplings", "method": {"name": "r²SCAN+rVV10", "program": "dft", "known_error": "In our tests on 74 crystals, 83 quadrupole couplings of various elements lay typically 10% from the measured ones, and within 25% four times in five, though small ones can be far off."}, "notes": ["The gradients are for atoms at rest. Vzz is the tensor's principal value of largest size. A coupling is the size of eQVzz/h, for the isotope's tabulated quadrupole moment Q (Stone, IAEA, INDC(NDS)-0833, 2021, and for Bi arXiv:2503.19488). A site's number counts its element's sites in the structure's order. The gradients are calculated with harder PAW data than usual, which can change the gradients at elements other than Bi by about a tenth.", "Spin–orbit coupling is left out, which can move the gradients at and beside In, Sn and Bi. In our tests it moved some heavy elements' by next to nothing, and Bi's in Bi₂Se₃ by over half."], "caution": "Some of these results are doubtful; see the notes after them.", "values": {"sites": {"In": {"Vzz_1e21_V_per_m2": 6.47, "asymmetry": 0.58, "isotope": "115In", "quadrupole_coupling_size_MHz": 121, "highest_NQR_line_MHz": 19.6}, "Sn1": {"Vzz_1e21_V_per_m2": 3.26, "asymmetry": 0.97}, "Sn2": {"Vzz_1e21_V_per_m2": -5.17, "asymmetry": 0.95}, "Bi": {"Vzz_1e21_V_per_m2": -26.8, "asymmetry": 0.43, "Vzz_axis": "at 28° to its shortest bond (to In)", "isotope": "209Bi", "quadrupole_coupling_size_MHz": 273, "highest_NQR_line_MHz": 44.8}}}, "structure": {"cell": {"a": 9.853, "b": 8.503, "c": 6.881}, "sites": [["In", "4c", 0.1792, 0.25, 0.2191], ["Sn", "4c", 0.3716, 0.25, 0.8091], ["Sn", "8d", 0.1493, 0.0467, 0.5951], ["Bi", "4a", 0, 0, 0]], "relaxed_in": "r²SCAN+rVV10", "starting_structure": "a calculated one from the Alexandria database"}, "ground_state": {"method": "r²SCAN+rVV10", "program": "dft", "energy_above_hull_meV_per_atom": 142, "magnetic_order": "none"}, "notes_on_the_results": {"notes": ["At Bi, a coarser mesh of k-points changes the gradient by 5%.", "By Löwdin's projections, Bi's p orbital along the axis of Vzz holds 1.11 electrons, and the two across it 0.99 each on average. These counts move charge from anions to cations, so they compare only between sites with like neighbours, and to about 0.03 electron. In our tests an imbalance of under 0.2 electron followed the gradient poorly.", "At In, Sn1 and Sn2, a coarser mesh of k-points may change the gradient by up to a quarter, or by 0.04 × 10²¹ V/m² where it is small.", "Where the asymmetry is near 1, Vzz's sign and axis say little.", "The remaining notes are on the crystal's structure and ground state.", "The crystal's relaxation moved far from the starting structure."]}, "run_times": {"this_property": ["r²SCAN+rVV10 single point with electric field gradients, 2 runs (20 atoms, 800 eV cutoff): 54 s (160 k-points) and 2.0 min (336 k-points) on 16 vCPUs (AMD EPYC).", "r²SCAN+rVV10 single point (20 atoms, 160 k-points): 24 s on 16 vCPUs (AMD EPYC).", "Together these used 53 vCPU-minutes."]}}